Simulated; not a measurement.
{"formula": "MgFe2O4", "space_group": "P4_122", "property": "band gap", "method": {"name": "HSE06, without phonons or spin–orbit coupling", "program": "dft", "known_error": "In our tests on 44 magnetic insulators of 3d metals, HSE06 missed the measured gap, mostly an edge of absorption, by 0.7 eV on average, and was usually too wide."}, "notes": ["The least direct gap is taken within one spin.", "HSE06's band edges were sought on its k-mesh, at points where the ground state's bands lie at or near their edges, and where its own levels pointed to a narrower gap. So a place that symmetry doesn't fix is usually taken from those bands, and is only rough.", "Excitations within a partly filled d shell can absorb light far below this gap.", "Coordinates of k are in the reciprocal axes of the conventional cell.", "The remaining notes are on the crystal's structure and ground state.", "r²SCAN+U can choose the wrong magnetic order, or give one to a crystal that really has none."], "structure": {"cell": {"a": 5.926, "c": 8.375}, "sites": [["Mg", "4a", 0, 0.2476, 0], ["Fe", "4b", 0.5, 0.2443, 0], ["Fe", "4c", 0.2502, 0.2502, 0.375], ["O", "8d", 0.0137, 0.2563, 0.7525], ["O", "8d", 0.2556, 0.4891, 0.9913]], "relaxed_in": "r²SCAN+U (U = 2.5 eV on Fe)", "starting_structure": "a calculated one from the Open Quantum Materials Database"}, "values": {"band_gap_eV": 3.38, "gap_type": "between opposite spins", "valence_top_at": "near k = (0, 0, 0.07)", "conduction_bottom_at": "Γ", "least_direct_gap_eV": 3.58, "least_direct_gap_at": "Γ", "sizes_of_the_largest_moments_within_atomic_spheres_μB": {"Fe": 3.99}}, "measured": ["Measured on MgFe2O4 (spinel, Fd-3m): ordered moment 2.48 μB (for Fe, Fe3+ on octahedral B site, 14 mol% Mg on A sites, neutron diffraction)."], "ground_state": {"method": "r²SCAN+U", "program": "dft", "energy_above_hull_meV_per_atom": 0, "band_gap_eV": 2.42, "magnetic_order": "ferrimagnetic"}, "notes_on_the_results": {"notes": ["The valence top is in the spin of the positive moments, and the conduction bottom in the other.", "At their nearest, the two edges' k-points lie 0.05 Å⁻¹ apart."]}, "run_times": {"this_property": ["HSE06 single point with band energies (28 atoms, 32 k-points, bands at 1 k-point, spin-polarised): 2.3 min on 16 vCPUs (Intel Xeon)."]}}